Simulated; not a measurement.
{"formula": "Mg6Zn6In", "space_group": "Immm", "property": "Bader charges", "method": {"name": "r²SCAN, with Bader's analysis of the density", "program": "our DFT code", "known_error": "In our tests on over 100 crystals, our DFT code's and VASP's mean charges of an element differed by 0.01 e in the median, and by about 0.3 e at most, in perchlorates, where our DFT code's match a calculation with all the electrons."}, "notes": ["Sites are numbered by element in the order of the structure's list, and are given only where an element's atoms differ by 0.05 e or more.", "A Bader charge is not an oxidation state: in a salt it's usually smaller, and in an alloy it also counts how the atoms share the space.", "Our own script averages the atoms' charges, and gives any maximum of the density on a bond between two like atoms of a non-metal or metalloid to those atoms.", "Electrons between the atoms, as in an electride, count as an atom's unless the density has a maximum there."], "values": {"mean_charges_e": {"Mg": 1.38, "Zn": -1.2, "In": -0.95}, "charges_of_unlike_sites_e": {"Mg1": 1.37, "Mg2": 1.43, "Mg3": 1.34}, "mean_basin_volumes_Å3": {"Mg": 8.2, "Zn": 26.0, "In": 34.5}, "electrons_outside_the_atoms_per_formula_unit": 0.12}, "structure": {"cell": {"a": 5.268, "b": 9.194, "c": 9.955}, "sites": [["Mg", "4g", 0, 0.3389, 0], ["Mg", "4h", 0, 0.3267, 0.5], ["Mg", "4i", 0, 0, 0.3488], ["Zn", "4j", 0.5, 0, 0.2467], ["Zn", "8k", 0.25, 0.25, 0.25], ["In", "2a", 0, 0, 0]], "relaxed_in": "r²SCAN", "starting_structure": "a calculated one from the Alexandria database"}, "ground_state": {"method": "r²SCAN", "program": "our DFT code", "energy_above_hull_meV_per_atom": 99, "magnetic_order": "none"}, "notes_on_the_results": {"notes": ["The density has maxima away from the nuclei, whose 0.12 electrons per formula unit belong to no atom."]}, "run_times": {"this_property": ["Our DFT code, r²SCAN single point with Bader charges (13 atoms, 360 k-points): 8 s on 16 vCPUs (AMD EPYC)."]}}